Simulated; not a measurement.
{"material": "amorphous SiO₂/largely crystalline HfO₂ with an oxide layer of 75% Na and 25% In", "family": "dipole layers between amorphous silica and largely crystalline hafnia", "design": {"dopant": "In", "codopant": "Na", "share": 75}, "added_cations_1e14_per_cm2": {"In": 1.81, "Na": 5.44}, "method": "Learned potentials made this structure. NEP89 quenched the two films, and PET-MAD relaxed them, and then, with every mass set to 25 u, melted the middle of the stack at 5000 K, held it at 3200 K for 4.5 ps, cooled it to 1400 K in 9 ps and then to 100 K, and relaxed it. r²SCAN at 500 eV (PAW, Γ point, dipole correction) then relaxed it for up to 12 steps, towards 0.12 eV/Å. Atoms tagged 0 stayed where the potentials put them, and those tagged 2 moved as one body. The undoped stacks' and crystalline oxides' values were calculated beforehand in the DFT code, with the same PAW files. A threshold shift is the vacuum step of a blank, which is the same stack with a layer of HfO₂, less this stack's.", "check_against_measurements": "This method missed its check: for six elements, differences between mean shifts were 0.32 V off, where 0.25 was allowed and predicting no change gives 0.44. That supports a large change's direction, and not its size. The other quantities are unchecked. No measured shift was compared for In. No measured shift was compared for Na.", "limits": "There is no silicon channel, gate metal or fixed charge, and the layer was put at the interface by hand. The potentials have no explicit long-range electrostatics. PET-MAD's energies favour large dipoles more than r²SCAN's do, so it probably exaggerates differences between layers. The slab's free faces can set its gap. The melt's height is fixed by an assumed volume for each oxide, which the added thickness mostly repeats.", "note": "This is one small glass. Its step scatters from glass to glass by 0.6 to 1.2 V, depending on the layer, so only the mean of many is a prediction. A state's shares are as the DFT code divides it among the atoms, and another division would give other shares.", "zero_of_the_shifts": "The blank only adds HfO₂ to HfO₂, which should shift nothing, yet its vacuum step lies 0.26 ± 0.05 V from that of the stack with no layer, for an unknown cause. So the zero of these shifts is unsure by about that much, and those from the blank were mostly more negative than the measured ones.", "threshold_shift_of_all_cells_V": {"mean": -1.382, "standard_error": 0.087, "cells": 126, "mean_from_the_stack_with_no_layer": -1.115}, "r2SCAN": {"vacuum_step_hafnia_less_silica_eV": 0.395, "slab_gap_eV": 3.556, "highest_filled_state_shares": {"Si": 0.0, "O": 0.95, "Hf": 0.04, "Na": 0.0, "In": 0.01}, "lowest_empty_state_shares": {"Si": 0.2, "O": 0.62, "Hf": 0.01, "Na": 0.08, "In": 0.08}, "threshold_shift_V": -1.642, "largest_force_left_eV_per_angstrom": 0.092, "dopants": {"In": {"effective_coordination_number": 4.72, "oxygen_bond_angstrom": 2.105, "share_of_its_oxygens_on_Si": 0.7, "share_of_its_oxygens_on_Hf": 0.4}, "Na": {"effective_coordination_number": 4.28, "oxygen_bond_angstrom": 2.397, "share_of_its_oxygens_on_Si": 0.81, "share_of_its_oxygens_on_Hf": 0.33}}, "Si_O_Si_bridges": 41, "oxygens_on_one_Si": 15, "O_O_bonds": 0}, "structure_from_the_learned_potentials": {"cell_angstrom": [10.5, 10.5, 28.0], "elements": "Si O O O O O O Si O Si O O Si O Si Si O O O O O O O Si O Si Si Si O Si O O Si O Si O O O Si Si O O O O O O Si Si O O O O O O Si Si O O O O O Si Si O O O O Si O Si O Si Hf O O Hf O O Hf Hf Hf O O Hf O O Hf O O O O O O Hf Hf O O Hf O O O O O O O O Hf O O Hf O O Hf Hf O O Hf O O O O O O Hf O Hf O O O Hf O O O Hf Hf Hf Hf O O O O O Hf Hf O O Na In Na O Na Na Na In O O Na O", "tags": "11101010101011101001100101010110001111101001011000011100110100110100000121111222111222112121221211121112111222122122121122212111121221212121222211111111111111", "positions_angstrom": [[8.875, 1.486, 11.794], [2.384, 9.619, 11.902], [7.688, 2.055, 12.727], [4.388, 4.452, 5.953], [1.81, 6.999, 11.277], [7.135, 4.186, 5.886], [2.241, 1.741, 12.264], [8.097, 5.47, 6.262], [6.319, 7.116, 14.284], [2.338, 1.19, 5.698], [6.308, 1.124, 9.666], [5.652, 2.505, 7.331], [5.79, 6.291, 8.972], [7.29, 6.537, 9.669], [0.023, 3.609, 10.1], [0.326, 8.301, 8.323], [9.914, 0.814, 12.932], [5.387, 7.601, 7.931], [7.51, 8.94, 6.864], [4.015, 7.279, 13.109], [1.458, 5.867, 14.723], [2.685, 3.723, 7.666], [7.8, 0.941, 7.455], [2.623, 2.926, 11.262], [9.202, 10.196, 5.309], [4.693, 7.032, 14.532], [0.176, 9.542, 5.64], [7.866, 7.445, 13.998], [9.549, 5.746, 5.561], [3.105, 0.415, 12.71], [8.072, 8.789, 13.054], [5.148, 8.707, 5.669], [6.307, 1.23, 8.102], [0.181, 9.492, 7.254], [1.426, 8.522, 11.133], [10.26, 9.311, 14.223], [9.432, 7.714, 9.074], [4.678, 6.316, 10.064], [8.81, 6.149, 9.168], [5.132, 10.328, 5.925], [9.767, 5.071, 9.95], [1.743, 5.409, 5.725], [5.978, 4.854, 8.167], [3.817, 3.902, 11.702], [0.517, 6.892, 7.532], [3.066, 2.105, 9.796], [2.647, 5.241, 15.643], [0.481, 6.482, 5.958], [0.49, 7.967, 5.173], [2.345, 2.781, 5.24], [3.814, 0.568, 5.38], [8.82, 6.242, 13.594], [1.331, 8.839, 9.478], [1.327, 3.881, 11.037], [2.765, 4.144, 6.095], [6.256, 7.944, 6.6], [9.46, 2.57, 10.764], [8.434, 8.006, 15.467], [8.501, 5.274, 7.837], [4.172, 8.111, 15.629], [6.557, 0.323, 5.263], [7.849, 10.387, 6.193], [9.283, 9.452, 15.486], [10.442, 8.753, 11.72], [1.267, 0.123, 5.068], [0.697, 2.785, 8.858], [5.297, 0.058, 7.551], [2.272, 2.344, 8.411], [1.971, 1.234, 7.281], [5.749, 4.013, 6.777], [7.004, 6.656, 5.982], [9.504, 9.664, 12.648], [9.96, 2.187, 22.497], [1.688, 9.024, 17.066], [7.2, 9.174, 17.395], [10.02, 5.145, 14.782], [9.696, 9.39, 17.049], [3.563, 3.936, 22.923], [2.12, 7.434, 21.402], [4.711, 5.684, 22.49], [5.873, 5.566, 18.84], [9.916, 4.099, 18.879], [9.879, 5.708, 16.867], [9.959, 5.686, 22.505], [5.96, 5.685, 20.905], [6.002, 0.434, 22.871], [0.579, 2.177, 18.774], [7.154, 3.889, 19.264], [8.811, 7.437, 22.932], [6.813, 0.467, 19.222], [8.814, 0.443, 22.932], [4.279, 9.59, 17.971], [8.812, 3.935, 22.927], [4.709, 9.182, 22.495], [3.216, 7.917, 17.521], [0.71, 9.179, 20.92], [7.078, 2.247, 17.318], [0.639, 9.321, 18.755], [9.534, 2.179, 17.288], [0.754, 3.938, 22.87], [7.256, 7.414, 19.298], [4.178, 5.618, 15.158], [1.83, 3.908, 19.245], [3.238, 9.183, 21.108], [9.996, 7.431, 18.832], [4.782, 7.21, 18.666], [0.796, 5.628, 18.686], [8.49, 2.187, 21.108], [0.754, 0.436, 22.87], [7.376, 7.436, 21.398], [9.734, 0.409, 19.091], [3.562, 7.434, 22.922], [9.961, 9.186, 22.507], [8.434, 3.936, 17.518], [8.489, 9.188, 21.121], [3.234, 5.685, 21.106], [8.466, 7.39, 17.604], [0.717, 2.185, 20.914], [4.492, 1.618, 17.089], [4.687, 4.072, 18.478], [0.708, 5.689, 20.918], [3.241, 2.183, 21.113], [6.003, 3.941, 22.87], [5.6, 2.339, 18.637], [3.563, 0.432, 22.926], [5.872, 9.027, 18.877], [1.788, 0.428, 19.353], [4.572, 0.544, 12.133], [10.458, 3.451, 14.0], [7.377, 0.437, 21.404], [1.99, 7.504, 19.238], [8.488, 5.687, 21.117], [6.002, 7.431, 22.866], [8.297, 0.578, 17.72], [7.374, 3.938, 21.398], [2.92, 1.762, 15.948], [4.709, 2.184, 22.502], [8.379, 0.324, 15.453], [5.963, 2.191, 20.92], [8.391, 3.977, 15.489], [0.753, 7.437, 22.88], [5.963, 9.18, 20.913], [2.125, 3.934, 21.397], [2.126, 0.433, 21.399], [1.459, 1.579, 17.092], [7.254, 5.746, 17.358], [1.974, 8.598, 14.55], [8.93, 2.201, 14.549], [5.735, 2.521, 11.451], [8.576, 10.456, 11.26], [4.244, 10.441, 9.919], [7.966, 9.552, 9.343], [5.299, 10.099, 15.942], [3.488, 5.957, 11.657], [3.012, 0.379, 14.354], [2.655, 3.643, 15.587], [6.525, 10.263, 12.28], [2.362, 5.914, 17.138]]}, "structure_after_r2SCAN": {"cell_angstrom": [10.5, 10.5, 28.0], "elements": "Si O O O O O O Si O Si O O Si O Si Si O O O O O O O Si O Si Si Si O Si O O Si O Si O O O Si Si O O O O O O Si Si O O O O O O Si Si O O O O O Si Si O O O O Si O Si O Si Hf O O Hf O O Hf Hf Hf O O Hf O O Hf O O O O O O Hf Hf O O Hf O O O O O O O O Hf O O Hf O O Hf Hf O O Hf O O O O O O Hf O Hf O O O Hf O O O Hf Hf Hf Hf O O O O O Hf Hf O O Na In Na O Na Na Na In O O Na O", "tags": "11101010101011101001100101010110001111101001011000011100110100110100000121111222111222112121221211121112111222122122121122212111121221212121222211111111111111", "positions_angstrom": [[8.935, 1.337, 11.818], [2.478, 9.492, 11.775], [7.766, 1.862, 12.783], [4.388, 4.452, 5.953], [1.844, 6.881, 11.069], [7.135, 4.186, 5.886], [2.311, 1.593, 12.236], [8.097, 5.47, 6.262], [6.317, 6.857, 14.017], [2.338, 1.19, 5.698], [6.317, 1.127, 9.662], [5.652, 2.505, 7.331], [5.798, 6.285, 8.974], [7.305, 6.544, 9.653], [0.018, 3.536, 10.138], [0.326, 8.301, 8.323], [10.001, 0.602, 12.892], [5.387, 7.601, 7.931], [7.51, 8.94, 6.864], [3.936, 7.194, 13.034], [1.483, 5.59, 14.514], [2.685, 3.723, 7.666], [7.8, 0.941, 7.455], [2.642, 2.82, 11.269], [9.202, 10.196, 5.309], [4.709, 6.809, 14.378], [0.176, 9.542, 5.64], [7.882, 7.146, 13.773], [9.549, 5.746, 5.561], [3.173, 0.248, 12.635], [8.128, 8.525, 12.889], [5.148, 8.707, 5.669], [6.307, 1.23, 8.102], [0.181, 9.492, 7.254], [1.497, 8.419, 11.025], [10.278, 9.035, 14.107], [9.455, 7.687, 9.089], [4.706, 6.29, 10.08], [8.829, 6.119, 9.184], [5.132, 10.328, 5.925], [9.746, 4.996, 9.964], [1.743, 5.409, 5.725], [5.978, 4.854, 8.167], [3.843, 3.796, 11.685], [0.517, 6.892, 7.532], [3.064, 2.057, 9.779], [2.679, 4.963, 15.423], [0.481, 6.482, 5.958], [0.49, 7.967, 5.173], [2.345, 2.781, 5.24], [3.814, 0.568, 5.38], [8.82, 5.934, 13.357], [1.395, 8.825, 9.402], [1.33, 3.774, 11.082], [2.765, 4.144, 6.095], [6.256, 7.944, 6.6], [9.492, 2.456, 10.794], [8.44, 7.639, 15.273], [8.501, 5.274, 7.837], [4.255, 7.815, 15.555], [6.557, 0.323, 5.263], [7.849, 10.387, 6.193], [9.253, 9.097, 15.335], [10.514, 8.627, 11.601], [1.267, 0.123, 5.068], [0.701, 2.777, 8.861], [5.297, 0.058, 7.551], [2.272, 2.344, 8.411], [1.971, 1.234, 7.281], [5.749, 4.013, 6.777], [7.004, 6.656, 5.982], [9.542, 9.47, 12.551], [9.916, 1.84, 22.32], [1.665, 8.698, 16.895], [7.167, 8.833, 17.206], [10.02, 4.892, 14.634], [9.66, 9.028, 16.894], [3.518, 3.588, 22.747], [2.076, 7.087, 21.225], [4.667, 5.337, 22.313], [5.847, 5.229, 18.669], [9.89, 3.719, 18.626], [9.912, 5.439, 16.695], [9.915, 5.339, 22.329], [5.916, 5.338, 20.728], [5.958, 0.086, 22.694], [0.548, 1.846, 18.578], [7.125, 3.549, 19.089], [8.767, 7.09, 22.756], [6.788, 0.123, 19.041], [8.77, 0.096, 22.755], [4.238, 9.269, 17.875], [8.768, 3.588, 22.75], [4.665, 8.834, 22.319], [3.199, 7.599, 17.388], [0.666, 8.832, 20.744], [7.058, 1.912, 17.156], [0.607, 8.99, 18.579], [9.502, 1.811, 16.935], [0.71, 3.59, 22.693], [7.235, 7.068, 19.119], [4.196, 5.355, 14.897], [1.791, 3.578, 19.056], [3.194, 8.836, 20.931], [9.962, 7.095, 18.688], [4.76, 6.868, 18.506], [0.785, 5.293, 18.491], [8.446, 1.84, 20.931], [0.71, 0.089, 22.694], [7.332, 7.089, 21.222], [9.694, 0.121, 18.875], [3.518, 7.087, 22.746], [9.917, 8.838, 22.331], [8.374, 3.593, 17.318], [8.445, 8.841, 20.944], [3.19, 5.337, 20.93], [8.458, 7.044, 17.444], [0.673, 1.838, 20.738], [4.497, 1.287, 16.945], [4.668, 3.735, 18.311], [0.664, 5.342, 20.742], [3.197, 1.836, 20.937], [5.959, 3.594, 22.694], [5.584, 2.013, 18.503], [3.519, 0.085, 22.75], [5.852, 8.68, 18.712], [1.74, 0.088, 19.166], [4.654, 0.422, 12.102], [10.554, 3.172, 13.997], [7.333, 0.09, 21.227], [1.957, 7.153, 19.054], [8.444, 5.34, 20.941], [5.958, 7.084, 22.69], [8.243, 0.221, 17.532], [7.33, 3.59, 21.222], [2.95, 1.504, 15.802], [4.665, 1.837, 22.326], [8.314, -0.061, 15.273], [5.919, 1.844, 20.743], [8.378, 3.746, 15.313], [0.709, 7.089, 22.703], [5.919, 8.833, 20.737], [2.08, 3.587, 21.221], [2.082, 0.086, 21.223], [1.467, 1.327, 16.913], [7.243, 5.405, 17.185], [2.012, 8.388, 14.458], [9.086, 1.886, 14.638], [5.827, 2.452, 11.571], [8.596, 10.324, 11.238], [4.313, 10.409, 9.912], [7.819, 9.396, 9.409], [5.275, 9.828, 15.856], [3.461, 5.831, 11.61], [3.049, 0.102, 14.258], [2.74, 3.367, 15.371], [6.614, 10.219, 12.534], [2.392, 5.598, 16.93]]}, "run_times": ["melt and quench of 2 cells with the learned potential PET-MAD, 64 runs (158 atoms): 2,750 to 7,012 s each on 4 vCPUs (AMD EPYC, Intel Xeon).", "r²SCAN relaxation, 126 runs (158 atoms): 117 to 786 s each on 16 vCPUs (AMD EPYC, Intel Xeon).", "HSE06 single point, 4 runs (158 atoms): 365 to 646 s each on 16 vCPUs (AMD EPYC)."]}